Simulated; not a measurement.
{"formula": "AuAsOS", "space_group": "P2_1", "property": "point defect", "of": {"defect": "interstitial H"}, "method": {"name": "r²SCAN supercell at one k-point, searched from several starting structures in PBEsol, corrected for its size, and set against HSE06's band edges", "program": "VASP 6.6.1, with our DFT code for the band edges and the permittivity, and pydefect 0.10.1 for the correction"}, "notes": ["Charges from +1 to −1 were calculated, in a supercell of 64 atoms whose images lie 11.3 Å apart. There, at one mean-value k-point, away from Γ, VASP relaxed 13 defect structures with PBEsol, and then, with r²SCAN, the best at each charge that the defect held. A relaxation stops, often at its first step in the second functional, once it is predicted to gain under 4 meV more in the first or 8 meV in the second, and that gain is counted. One that runs out of steps may have up to 50 meV left. The size correction (after Kumagai and Oba) uses a static permittivity of 6.1 to 8.6 by axis.", "Only its likeliest places were calculated, so a lower one may have been missed. Only the nearest neighbours are listed, so longer bonds may be left out. HSE06 often makes so wide a gap too narrow, by a few tenths of an eV or, in the widest, by over 2 eV, so levels may lie further from one edge or both than is given, and one just inside the true gap may be missed. The edges' error also passes into the formation energies of charged states, and of those with a shallow or localised carrier.", "The remaining notes are on the crystal's structure and ground state.", "In our tests on compounds of Rh, Ir, Pd, Pt or Au with oxygen or a halogen, the gap in r²SCAN was typically 30 to 50% narrower than HSE06's, which may itself be too wide.", "With spin–orbit coupling a gap in r²SCAN is usually too narrow, so it needn't be nearer the real one than the gap without."], "caution": "Some of these results are doubtful; see the notes after them.", "structure": {"cell": {"a": 6.607, "b": 4.559, "c": 12.325, "beta": 98.16}, "sites": [["Au", "2a", 0.0544, 0, 0.1866], ["Au", "2a", 0.3406, 0.2102, -0.0003], ["As", "2a", 0.0335, 0.7502, 0.5926], ["As", "2a", 0.452, 0.3899, 0.7046], ["O", "2a", 0.0804, -0.077, 0.466], ["O", "2a", 0.2971, 0.6286, 0.6151], ["S", "2a", 0.2229, 0.2003, 0.8141], ["S", "2a", 0.3598, 0.2465, 0.1874]], "relaxed_in": "r²SCAN", "starting_structure": "a calculated one from the Open Quantum Materials Database"}, "values": {"host_band_gap_eV": 2.87, "stable_charges": null, "transition_levels": [{"charges": "+1/0", "above_valence_band_eV": null, "below_conduction_band_eV": null}, {"charges": "0/-1", "above_valence_band_eV": null, "below_conduction_band_eV": null}], "formation_energy_with_fermi_level_at_valence_band_top_eV": {"+1": -0.11, "0": null, "-1": 3.02}, "formation_energy_with_fermi_level_in_mid_gap_eV": null, "growth_for_these_energies": {"favours_the_defect": "most", "chemical_potentials_from_elements_at_0_K_eV": {"H": -0.71}, "in_equilibrium_with": ["H₂ gas at 1000 K and 1 bar"]}, "unpaired_electrons": {"+1": 0, "0": 1, "-1": 0}}, "ground_state": {"method": "r²SCAN", "program": "our DFT code", "energy_above_hull_meV_per_atom": 65, "magnetic_order": "none"}, "notes_on_the_results": {"notes": ["Aligned by the mean electrostatic potential, HSE06's valence-band top lies 0.32 eV below r²SCAN's, and its conduction-band bottom 0.25 eV above r²SCAN's, whose gap is 2.29 eV with the supercell's settings. These values leave out spin–orbit coupling, which narrows the ground state's gap by 0.14 eV. Unless it is said below, a deep level stays put while those edges move, so its depth changes by that edge's shift.", "At a charge of +1, it has 1 O at 0.98 Å. At a charge of −1, it has 1 As at 1.56 Å. At a charge of 0 the defect has the localised electron. 34% of its orbital is on one As, with 23% on one Au nearby. The As's 3 bonds to O, of 1.75 to 2.13 Å, lengthen by between 0.02 and 0.59 Å. The As moves 0.26 Å relative to those neighbours. A bond breaks between one As and one O, which part from 2.13 to 2.71 Å.", "The following capture's numbers are only for information, and aren't settled, since the energy of one of its two charges isn't. At a charge of 0 the defect can capture a hole from the valence-band top, which frees 1.52 eV. The atoms then move, by 6.1 amu^½ Å in mass-weighted distance, and give 0.35 eV to phonons, so the emission peaks at 1.17 eV. Of that relaxation, 0.04 eV is the correction for the cell's size, mostly for the ions' polarisation beyond it. The motion and its forces are only those within the cell. By the forces that set off that motion, the phonons' mean energy is 45 meV, and so the Huang–Rhys factor is 7.8. That makes the band 0.30 eV wide at half its height in the cold, and 0.35 eV at 300 K. The two states' parabolas cross 0.96 eV up, which is the classical barrier to capture without light. Any error in HSE06's gap passes into these energies.", "At a charge of −1 at least one starting structure didn't settle, or rearranged the whole cell, and is left out.", "At a charge of 0 the electron is loosely trapped. In our tests such ones came out up to 1.1 eV deeper than in HSE06, so that charge's energy and levels aren't settled. That charge may be the lowest in mid-gap, so the energy there isn't settled.", "These numbers aren't settled, and are only for information. The charges that came out stable are +1, 0 and −1. With the Fermi level at the valence-band top, the formation energy came out at 1.41 eV at a charge of 0. A localised carrier's energy is from an orbital of the distorted cell without it, and moves with its band edge from r²SCAN to HSE06. Counted from the valence-band top, the runs put the level (+1/0) at 1.52 eV and the level (0/−1) at 1.61 eV. In mid-gap the formation energy came out at 1.32 eV.", "H₂ is taken as no richer than at 1000 K and 1 bar, and all else is at 0 K. Steam and hydrogen's other gaseous compounds are counted only as solids at 0 K, so in a crystal that hydrogen reduces easily the true formation energy is higher. With the Fermi level less than 0.11 eV above the valence-band top its energy is below zero, so it would form until it had pushed the Fermi level back.", "The remaining notes are on the crystal's structure and ground state.", "The crystal's relaxation moved far from the starting structure."], "on_the_method": {"known_error": "This sort of defect wasn't checked systematically, but donors' levels deeper than 0.1 eV were 0.4 eV from measured ones on average, and anion vacancies' 0.6 eV; formation energies were 0.5 eV off for Schottky and Frenkel pairs, nearly all in halides, and a like calculation of neutral oxygen vacancies was 0.8 eV off."}}, "run_times": {"this_property": ["Our DFT code, r²SCAN single point (16 atoms, 32 k-points): 29 s on 4 vCPUs (Intel Xeon).", "Our DFT code, HSE06 single point with band energies (16 atoms, 32 k-points, bands at 6 k-points): 2.5 min on 16 vCPUs (AMD EPYC).", "Our DFT code, r²SCAN single point with band energies (16 atoms, 70 k-points, bands at 4 k-points): 69 s on 4 vCPUs (Intel Xeon).", "Our DFT code, r²SCAN DFPT Γ-point phonons, permittivity and Born charges with their ground state (16 atoms, 40 k-points, further k-points of its own for the field's response): 53 s on 16 vCPUs (AMD EPYC).", "pydefect, finite-size charge corrections, 20 runs: 2 to 5 s each on 4 vCPUs, summing to 59 s.", "Its runs, timed or not, include those on the perfect crystal, and any on an element, but not those behind its hull of competing phases."]}}